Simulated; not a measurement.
{"formula": "CaAcAgTe3", "space_group": "P2_1/m", "property": "point defect", "of": {"defect": "F on Te's site", "site": ["Te", "2e", 0.5739, 0.25, 0.3353]}, "method": {"name": "r²SCAN+rVV10 supercell at one k-point, searched from several starting structures in PBEsol, corrected for its size, and set against HSE06's band edges", "program": "VASP 6.6.1, with our DFT code for the band edges and the permittivity, and pydefect 0.10.1 for the correction", "known_error": "Twenty donors' levels were 0.15 eV from measured ones on average, but the seven deeper than 0.1 eV were 0.4 off and the worst 1.4; formation energies were 0.5 eV off for Schottky and Frenkel pairs, nearly all in halides, and a like calculation of neutral oxygen vacancies was 0.8 eV off."}, "notes": ["F₂ is taken as no richer than at 1000 K and 1 bar, and all else is at 0 K.", "Only the nearest neighbours are listed, so longer bonds may be left out.", "The remaining notes are on the crystal's structure and ground state.", "r²SCAN+rVV10 puts Cu's and Ag's filled d levels too high, so such a compound's gap is typically 0.6 to 1.1 eV too narrow, and can close.", "With spin–orbit coupling a gap in r²SCAN+rVV10 is usually too narrow, so it needn't be nearer the real one than the gap without."], "caution": "Some of these results are doubtful; see the notes after them.", "structure": {"cell": {"a": 9.079, "b": 4.47, "c": 9.881, "beta": 103.24}, "sites": [["Ag", "2e", 0.0786, 0.25, 0.0779], ["Ca", "2e", 0.6677, 0.25, 0.6609], ["Ac", "2e", 0.1873, 0.25, 0.7414], ["Te", "2e", 0.093, 0.25, 0.3696], ["Te", "2e", 0.5739, 0.25, 0.3353], ["Te", "2e", 0.7505, 0.25, 0.9899]], "relaxed_in": "r²SCAN+rVV10", "starting_structure": "a calculated one from the Alexandria database"}, "values": {"host_band_gap_eV": 1.48, "stable_charges": [1, 0], "transition_levels": [{"charges": "+1/0", "above_valence_band_eV": 1.45, "below_conduction_band_eV": 0.03, "kind": "shallow donor"}], "formation_energy_with_fermi_level_at_valence_band_top_eV": {"+1": 1.1, "0": 2.55}, "formation_energy_with_fermi_level_in_mid_gap_eV": 1.84, "growth_for_these_energies": {"favours_the_defect": "most", "chemical_potentials_from_elements_at_0_K_eV": {"F": -4.7, "Te": -0.24}, "in_equilibrium_with": ["the phases into which the crystal would decompose, in its place", "solid AcTe₂ (structure by analogy)", "solid AcTeF from OQMD"]}}, "ground_state": {"method": "r²SCAN+rVV10", "program": "our DFT code", "energy_above_hull_meV_per_atom": 21, "magnetic_order": "none"}, "notes_on_the_results": {"notes": ["Charges from +1 to −1 were calculated, in a supercell of 48 atoms whose images lie 11.8 Å apart. There, at one mean-value k-point, away from Γ, VASP relaxed twelve defect structures with PBEsol, and then, with r²SCAN+rVV10, the best at each charge that the defect held. A relaxation stops, often at its first step in the second functional, once it is predicted to gain under 4 meV more in the first or 8 meV in the second, and that gain is counted. One that runs out of steps may have up to 50 meV left. The size correction (after Kumagai and Oba) uses a static permittivity of 12.0 to 15.8 by axis. Of three sites it is on the one that is lowest at a charge of +1, by 0.33 and 0.60 eV in PBEsol. Its other charges were started only there, and on another site its levels may differ.", "Aligned by the mean electrostatic potential, HSE06's valence-band top lies 0.26 eV below r²SCAN+rVV10's, and its conduction-band bottom 0.08 eV above r²SCAN+rVV10's, whose gap is 1.13 eV with the supercell's settings. These values leave out spin–orbit coupling, which narrows the ground state's gap by 0.21 eV. Unless it is said below, a deep level stays put while those edges move, so its depth changes by that edge's shift.", "The level (+1/0) is shallow: no deeper state of its electron was found by a search that began in PBEsol, and a hydrogen-like model with a calculated band mass of 0.4 free-electron masses binds it by roughly 0.028 eV.", "At a charge of +1, it has 2 Ac at 2.45 Å, where Te had 3 Ca at 3.14 Å and 2 Ac at 3.32 Å (of which 3 Ca are now 3.54 to 4.24 Å away), and lies 1.1 Å off the site.", "These energies put the crystal 21 meV per atom above its competing phases of other formulas, which is within the functional's error, so it is taken as level with them, which narrows the chemical potentials' range or fixes them.", "At a charge of −1 the extra electrons spread widely from each of the search's usual starting structures that settled in PBEsol, whose conduction band lies too low. So four distorted starting structures were relaxed again at a k-point where that band lies 0.47 eV higher. None gave a settled structure with those electrons localised in the gap. A DX centre isn't ruled out."]}, "run_times": {"this_property": ["Our DFT code, r²SCAN single point, 2 runs (12 atoms): 26 s (30 k-points) and 66 s (100 k-points) on 4 vCPUs (Intel Xeon).", "Our DFT code, r²SCAN single point with band energies (12 atoms, 30 k-points, bands at 68 k-points): 12 s on 16 vCPUs (AMD EPYC).", "Our DFT code, r²SCAN single point with band energies, 3 runs (12 atoms): from 30 s (30 k-points, bands at 20 k-points) to 34 s (48 k-points, bands at 4 k-points) on 4 vCPUs (Intel Xeon), summing to 98 s.", "Our DFT code, HSE06 single point with band energies (12 atoms, 30 k-points, bands at 3 k-points): 2.8 min on 32 vCPUs (Intel Xeon).", "Our DFT code, r²SCAN DFPT Γ-point phonons, permittivity and Born charges with their ground state (12 atoms, 72 k-points, 192-point k-mesh for the field's response in a reduced basis): 14 min on 16 vCPUs (AMD EPYC).", "pydefect, finite-size charge corrections, 11 runs: 2 to 4 s each on 4 vCPUs (Intel Xeon), summing to 30 s.", "Its runs, timed or not, include those on the perfect crystal, and any on an element, but not those behind its hull of competing phases."]}}